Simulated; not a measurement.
{"material": "amorphous Hf₀.₆Nb₀.₄O₁.₆N₀.₄ on GaN", "family": "amorphous insulators on GaN and silicon carbide", "design": {"channel": "GaN", "host": "Hf", "guest": "Nb", "share": 0.4, "nitrogen": 0.2}, "what": "one periodic stack of amorphous Hf₀.₆Nb₀.₄O₁.₆N₀.₄ and GaN(0001), with two interfaces", "formula": "Ga120Hf21Nb14H18N136O62", "method": "Quenched from the melt with the learned potential PET-MAD, and partly relaxed in r²SCAN with the channel's inner planes held. The barriers use this stack's line-up, HSE06 edges for the channel, and dielectric-dependent PBE0 edges for the vibrating glass. The channel is two mirrored halves, whose backs are capped with hydrogen and face each other across a gap.", "check_against_measurements": {"summary": "Barriers for holes were compared with 18 photoemission values from three groups, mostly of simple oxides on GaN. A change of insulator within one group's values was 0.63 eV off, against 1.03 eV for predicting no change, but among the metal oxides alone it was hardly better than predicting no change. Barriers for electrons failed the same check (1.6 eV off, no better than no change), and oxynitrides, the interface's own dipole and the other properties are unchecked.", "properties": {"barrier for holes": {"bar": "missed, with an error in a change of 0.63 eV, where 0.5 was allowed and predicting no change gives 1.03", "least_change_taken_as_resolved": "0.65 eV"}}, "failed": {"barrier for electrons": "an error in a change of 1.63 eV, against a bar of 0.50 and 1.60 for predicting no change"}}, "known_limit": "Against 12 measured cases on GaN and SiC, ten of this method's conduction edges were within about 0.8 eV, as often high as low. MgO's was about 3 eV too low, and that of an oxide of Al and Ti 1.5 eV too high. So a change in the barrier for electrons between insulators was no better than predicting none.", "caveats": ["By our own rule, a cell is partly crystallised if its cations' strongest Bragg peak is over half a perfect crystal's. Glassy ones have 0.15 to 0.4 of it, and some lie between.", "The hybrid's gaps of these glasses can miss those of real films by about 2 eV either way. Silica's is 9.9 eV against a measured 8.9 (Afanas'ev and Stesmans, 2000), and MgO's barriers on GaN are 2.3 eV for holes and 0.1 for electrons, against a measured 1.2 and 2.8 (Supardan and colleagues, 2019)."], "against_photoemission": "This very pair wasn't compared. In the check's HfO₂ on GaN, the barrier for holes is 0.31 eV above the median of 2 series of measurements (whose values span 1.3 eV). Nitrogen moves the valence edge, and this design may miss by another amount.", "quench_ps": 13.8, "partly_crystallised": false, "strongest_bragg_peak_of_the_cations": 0.312, "barriers_ev": {"electrons": 0.785, "holes": -0.051}, "r2scan_gap_at_one_k_point_ev": 2.045, "largest_force_left_ev_angstrom": 0.093, "structure_from_learned_potential": {"lattice_angstrom": [[9.567, 5.524, 0.0], [-9.567, 5.524, 0.0], [0.0, 0.0, 45.129]], "sites_fractional": [["Ga", 0.0009, 0.5005, 0.6192], ["Ga", 0.166, 0.8331, 0.6213], ["Ga", 0.0089, 0.0057, 0.6221], ["Ga", 0.1633, 0.3295, 0.6194], ["Ga", 0.333, 0.6672, 0.6231], ["Ga", 0.3368, 0.1726, 0.6204], ["Ga", 0.4986, 0.5063, 0.6249], ["Ga", 0.6702, 0.8417, 0.6239], ["Ga", 0.4985, 0.0042, 0.6249], ["Ga", 0.6689, 0.3383, 0.6181], ["Ga", 0.8348, 0.6703, 0.6204], ["Ga", 0.829, 0.1678, 0.6217], ["N", 0.1685, 0.6674, 0.6073], ["N", 0.3339, 0.0022, 0.6083], ["N", 0.1706, 0.1683, 0.6058], ["N", 0.331, 0.5009, 0.6085], ["N", 0.5004, 0.8375, 0.6096], ["N", 0.5021, 0.3427, 0.6074], ["N", 0.6664, 0.6719, 0.6083], ["N", 0.8389, 0.0046, 0.6087], ["N", 0.6621, 0.1654, 0.6073], ["N", 0.8366, 0.5051, 0.6059], ["N", 0.0014, 0.8359, 0.6071], ["N", 0.9969, 0.332, 0.6066], ["Ga", 0.1675, 0.667, 0.564], ["Ga", 0.3341, 0.0003, 0.5646], ["Ga", 0.1669, 0.1663, 0.5633], ["Ga", 0.3339, 0.5007, 0.5647], ["Ga", 0.5004, 0.8342, 0.5654], ["Ga", 0.4997, 0.3353, 0.5641], ["Ga", 0.666, 0.6672, 0.5649], ["Ga", 0.8342, 0.0001, 0.5649], ["Ga", 0.6656, 0.1653, 0.5641], ["Ga", 0.834, 0.5011, 0.5632], ["Ga", 0.0003, 0.8339, 0.564], ["Ga", 0.9993, 0.3326, 0.5636], ["N", 0.0, 0.5, 0.55], ["N", 0.1667, 0.8333, 0.55], ["N", 0.0, 0.0, 0.55], ["N", 0.1667, 0.3333, 0.55], ["N", 0.3333, 0.6667, 0.55], ["N", 0.3333, 0.1667, 0.55], ["N", 0.5, 0.5, 0.55], ["N", 0.6667, 0.8333, 0.55], ["N", 0.5, 0.0, 0.55], ["N", 0.6667, 0.3333, 0.55], ["N", 0.8333, 0.6667, 0.55], ["N", 0.8333, 0.1667, 0.55], ["Ga", 0.0, 0.5, 0.5066], ["Ga", 0.1667, 0.8333, 0.5066], ["Ga", 0.0, 0.0, 0.5066], ["Ga", 0.1667, 0.3333, 0.5066], ["Ga", 0.3333, 0.6667, 0.5066], ["Ga", 0.3333, 0.1667, 0.5066], ["Ga", 0.5, 0.5, 0.5066], ["Ga", 0.6667, 0.8333, 0.5066], ["Ga", 0.5, 0.0, 0.5066], ["Ga", 0.6667, 0.3333, 0.5066], ["Ga", 0.8333, 0.6667, 0.5066], ["Ga", 0.8333, 0.1667, 0.5066], ["N", 0.1667, 0.6667, 0.4924], ["N", 0.3333, 1.0, 0.4924], ["N", 0.1667, 0.1667, 0.4924], ["N", 0.3333, 0.5, 0.4924], ["N", 0.5, 0.8333, 0.4924], ["N", 0.5, 0.3333, 0.4924], ["N", 0.6667, 0.6667, 0.4924], ["N", 0.8333, 1.0, 0.4924], ["N", 0.6667, 0.1667, 0.4924], ["N", 0.8333, 0.5, 0.4924], ["N", 0.0, 0.8333, 0.4924], ["N", 1.0, 0.3333, 0.4924], ["Ga", 0.1667, 0.6667, 0.4491], ["Ga", 0.3333, 1.0, 0.4491], ["Ga", 0.1667, 0.1667, 0.4491], ["Ga", 0.3333, 0.5, 0.4491], ["Ga", 0.5, 0.8333, 0.4491], ["Ga", 0.5, 0.3333, 0.4491], ["Ga", 0.6667, 0.6667, 0.4491], ["Ga", 0.8333, 1.0, 0.4491], ["Ga", 0.6667, 0.1667, 0.4491], ["Ga", 0.8333, 0.5, 0.4491], ["Ga", 0.0, 0.8333, 0.4491], ["Ga", 1.0, 0.3333, 0.4491], ["N", 0.0, 0.5, 0.4349], ["N", 0.1667, 0.8333, 0.4349], ["N", 0.0, 0.0, 0.4349], ["N", 0.1667, 0.3333, 0.4349], ["N", 0.3333, 0.6667, 0.4349], ["N", 0.3333, 0.1667, 0.4349], ["N", 0.5, 0.5, 0.4349], ["N", 0.6667, 0.8333, 0.4349], ["N", 0.5, 0.0, 0.4349], ["N", 0.6667, 0.3333, 0.4349], ["N", 0.8333, 0.6667, 0.4349], ["N", 0.8333, 0.1667, 0.4349], ["Ga", 0.0, 0.5, 0.3915], ["Ga", 0.1667, 0.8333, 0.3915], ["Ga", 0.0, 0.0, 0.3915], ["Ga", 0.1667, 0.3333, 0.3915], ["Ga", 0.3333, 0.6667, 0.3915], ["Ga", 0.3333, 0.1667, 0.3915], ["Ga", 0.5, 0.5, 0.3915], ["Ga", 0.6667, 0.8333, 0.3915], ["Ga", 0.5, 0.0, 0.3915], ["Ga", 0.6667, 0.3333, 0.3915], ["Ga", 0.8333, 0.6667, 0.3915], ["Ga", 0.8333, 0.1667, 0.3915], ["N", 0.1667, 0.6667, 0.3773], ["N", 0.3333, 1.0, 0.3773], ["N", 0.1667, 0.1667, 0.3773], ["N", 0.3333, 0.5, 0.3773], ["N", 0.5, 0.8333, 0.3773], ["N", 0.5, 0.3333, 0.3773], ["N", 0.6667, 0.6667, 0.3773], ["N", 0.8333, 1.0, 0.3773], ["N", 0.6667, 0.1667, 0.3773], ["N", 0.8333, 0.5, 0.3773], ["N", 0.0, 0.8333, 0.3773], ["N", 1.0, 0.3333, 0.3773], ["H", 0.3333, 1.0, 0.3547], ["H", 0.1667, 0.1667, 0.3547], ["H", 0.3333, 0.5, 0.3547], ["H", 0.5, 0.8333, 0.3547], ["H", 0.6667, 0.6667, 0.3547], ["H", 0.6667, 0.1667, 0.3547], ["H", 0.8333, 0.5, 0.3547], ["H", 0.0, 0.8333, 0.3547], ["H", 1.0, 0.3333, 0.3547], ["Ga", 0.9924, 0.4993, 0.9993], ["Ga", 0.164, 0.8352, 0.9985], ["Ga", 0.9996, 0.0026, 0.9982], ["Ga", 0.1629, 0.3334, 0.9977], ["Ga", 0.3304, 0.6658, 0.0067], ["Ga", 0.3283, 0.1668, 0.9999], ["Ga", 0.5019, 0.4986, 0.9994], ["Ga", 0.6649, 0.8348, 0.0007], ["Ga", 0.4985, 0.0033, 0.0023], ["Ga", 0.6636, 0.3339, 0.0019], ["Ga", 0.8307, 0.6691, 0.0008], ["Ga", 0.8334, 0.1701, 0.0006], ["N", 0.1627, 0.6664, 0.0132], ["N", 0.329, 0.9999, 0.0138], ["N", 0.1628, 0.1687, 0.0138], ["N", 0.3325, 0.4988, 0.0128], ["N", 0.4973, 0.8334, 0.0144], ["N", 0.4958, 0.3309, 0.0149], ["N", 0.6621, 0.6667, 0.0147], ["N", 0.8326, 0.0022, 0.014], ["N", 0.6667, 0.1691, 0.0156], ["N", 0.8303, 0.5021, 0.0149], ["N", 1.0, 0.8361, 0.014], ["N", 0.0009, 0.338, 0.0139], ["Ga", 0.1642, 0.6668, 0.0578], ["Ga", 0.3323, 0.0003, 0.0574], ["Ga", 0.1657, 0.1666, 0.057], ["Ga", 0.3331, 0.4976, 0.0577], ["Ga", 0.5015, 0.8346, 0.0585], ["Ga", 0.4994, 0.3326, 0.0578], ["Ga", 0.6661, 0.6663, 0.0576], ["Ga", 0.8343, 0.0008, 0.0573], ["Ga", 0.6677, 0.1677, 0.0582], ["Ga", 0.833, 0.5003, 0.0578], ["Ga", 0.0002, 0.8343, 0.0572], ["Ga", 0.0005, 0.334, 0.0572], ["N", 0.0, 0.5, 0.0717], ["N", 0.1667, 0.8333, 0.0717], ["N", 0.0, 0.0, 0.0717], ["N", 0.1667, 0.3333, 0.0717], ["N", 0.3333, 0.6667, 0.0717], ["N", 0.3333, 0.1667, 0.0717], ["N", 0.5, 0.5, 0.0717], ["N", 0.6667, 0.8333, 0.0717], ["N", 0.5, 0.0, 0.0717], ["N", 0.6667, 0.3333, 0.0717], ["N", 0.8333, 0.6667, 0.0717], ["N", 0.8333, 0.1667, 0.0717], ["Ga", 0.0, 0.5, 0.1151], ["Ga", 0.1667, 0.8333, 0.1151], ["Ga", 0.0, 0.0, 0.1151], ["Ga", 0.1667, 0.3333, 0.1151], ["Ga", 0.3333, 0.6667, 0.1151], ["Ga", 0.3333, 0.1667, 0.1151], ["Ga", 0.5, 0.5, 0.1151], ["Ga", 0.6667, 0.8333, 0.1151], ["Ga", 0.5, 0.0, 0.1151], ["Ga", 0.6667, 0.3333, 0.1151], ["Ga", 0.8333, 0.6667, 0.1151], ["Ga", 0.8333, 0.1667, 0.1151], ["N", 0.1667, 0.6667, 0.1293], ["N", 0.3333, 1.0, 0.1293], ["N", 0.1667, 0.1667, 0.1293], ["N", 0.3333, 0.5, 0.1293], ["N", 0.5, 0.8333, 0.1293], ["N", 0.5, 0.3333, 0.1293], ["N", 0.6667, 0.6667, 0.1293], ["N", 0.8333, 1.0, 0.1293], ["N", 0.6667, 0.1667, 0.1293], ["N", 0.8333, 0.5, 0.1293], ["N", 0.0, 0.8333, 0.1293], ["N", 1.0, 0.3333, 0.1293], ["Ga", 0.1667, 0.6667, 0.1727], ["Ga", 0.3333, 1.0, 0.1727], ["Ga", 0.1667, 0.1667, 0.1727], ["Ga", 0.3333, 0.5, 0.1727], ["Ga", 0.5, 0.8333, 0.1727], ["Ga", 0.5, 0.3333, 0.1727], ["Ga", 0.6667, 0.6667, 0.1727], ["Ga", 0.8333, 1.0, 0.1727], ["Ga", 0.6667, 0.1667, 0.1727], ["Ga", 0.8333, 0.5, 0.1727], ["Ga", 0.0, 0.8333, 0.1727], ["Ga", 1.0, 0.3333, 0.1727], ["N", 0.0, 0.5, 0.1868], ["N", 0.1667, 0.8333, 0.1868], ["N", 0.0, 0.0, 0.1868], ["N", 0.1667, 0.3333, 0.1868], ["N", 0.3333, 0.6667, 0.1868], ["N", 0.3333, 0.1667, 0.1868], ["N", 0.5, 0.5, 0.1868], ["N", 0.6667, 0.8333, 0.1868], ["N", 0.5, 0.0, 0.1868], ["N", 0.6667, 0.3333, 0.1868], ["N", 0.8333, 0.6667, 0.1868], ["N", 0.8333, 0.1667, 0.1868], ["Ga", 0.0, 0.5, 0.2302], ["Ga", 0.1667, 0.8333, 0.2302], ["Ga", 0.0, 0.0, 0.2302], ["Ga", 0.1667, 0.3333, 0.2302], ["Ga", 0.3333, 0.6667, 0.2302], ["Ga", 0.3333, 0.1667, 0.2302], ["Ga", 0.5, 0.5, 0.2302], ["Ga", 0.6667, 0.8333, 0.2302], ["Ga", 0.5, 0.0, 0.2302], ["Ga", 0.6667, 0.3333, 0.2302], ["Ga", 0.8333, 0.6667, 0.2302], ["Ga", 0.8333, 0.1667, 0.2302], ["N", 0.1667, 0.6667, 0.2444], ["N", 0.3333, 1.0, 0.2444], ["N", 0.1667, 0.1667, 0.2444], ["N", 0.3333, 0.5, 0.2444], ["N", 0.5, 0.8333, 0.2444], ["N", 0.5, 0.3333, 0.2444], ["N", 0.6667, 0.6667, 0.2444], ["N", 0.8333, 1.0, 0.2444], ["N", 0.6667, 0.1667, 0.2444], ["N", 0.8333, 0.5, 0.2444], ["N", 0.0, 0.8333, 0.2444], ["N", 1.0, 0.3333, 0.2444], ["H", 0.3333, 1.0, 0.267], ["H", 0.1667, 0.1667, 0.267], ["H", 0.3333, 0.5, 0.267], ["H", 0.5, 0.8333, 0.267], ["H", 0.6667, 0.6667, 0.267], ["H", 0.6667, 0.1667, 0.267], ["H", 0.8333, 0.5, 0.267], ["H", 0.0, 0.8333, 0.267], ["H", 1.0, 0.3333, 0.267], ["O", 0.8806, 0.9956, 0.7922], ["Hf", 0.0385, 0.3992, 0.9276], ["O", 0.3778, 0.2261, 0.8559], ["O", 0.637, 0.2152, 0.8621], ["Nb", 0.6048, 0.8315, 0.834], ["O", 0.2166, 0.8288, 0.7733], ["O", 0.3844, 0.7524, 0.7729], ["Hf", 0.6668, 0.5764, 0.8021], ["O", 0.7286, 0.7361, 0.7659], ["O", 0.1263, 0.2811, 0.659], ["O", 0.38, 0.5415, 0.7489], ["O", 0.2087, 0.6226, 0.7179], ["Hf", 0.2383, 0.0206, 0.7506], ["O", 0.9609, 0.66, 0.9063], ["Nb", 0.1945, 0.9886, 0.8625], ["N", 0.1066, 0.0478, 0.7172], ["O", 0.6582, 0.3346, 0.9598], ["Hf", 0.3411, 0.2296, 0.81], ["O", 0.6619, 0.0563, 0.9074], ["N", 0.473, 0.8223, 0.7133], ["O", 0.6349, 0.4498, 0.9057], ["O", 0.7984, 0.786, 0.9012], ["Hf", 0.9206, 0.0046, 0.7447], ["Nb", 0.344, 0.5956, 0.8037], ["O", 0.7902, 0.8406, 0.8389], ["O", 0.9113, 0.3952, 0.7128], ["O", 0.3207, 0.3109, 0.9117], ["Hf", 0.7723, 0.3678, 0.7457], ["N", 0.8428, 0.6692, 0.6636], ["O", 0.1586, 0.5057, 0.7788], ["O", 0.3749, 0.1931, 0.7158], ["Hf", 0.8396, 0.6888, 0.8682], ["N", 0.0301, 0.8286, 0.8516], ["O", 0.0514, 0.4357, 0.8844], ["N", 0.5398, 0.667, 0.8026], ["Nb", 0.6821, 0.6975, 0.6808], ["O", 0.6468, 0.5741, 0.8492], ["O", 0.8188, 0.4905, 0.8583], ["O", 0.5797, 0.6578, 0.717], ["O", 0.8968, 0.1148, 0.708], ["Hf", 0.8811, 0.6995, 0.7529], ["O", 0.5555, 0.8816, 0.8689], ["N", 0.9957, 0.0012, 0.9553], ["O", 0.8599, 0.8177, 0.7155], ["N", 0.6144, 0.9702, 0.8079], ["O", 0.9591, 0.6589, 0.712], ["Hf", 0.5821, 0.3654, 0.8603], ["Hf", 0.9857, 0.2963, 0.6867], ["O", 0.9916, 0.2133, 0.763], ["Hf", 0.4939, 0.022, 0.8809], ["O", 0.3606, 0.2016, 0.6613], ["Hf", 0.3976, 0.9163, 0.8033], ["Nb", 0.1275, 0.1587, 0.929], ["O", 0.3218, 0.6697, 0.6651], ["O", 0.7393, 0.2418, 0.7774], ["O", 0.5072, 0.1729, 0.9154], ["O", 0.1478, 0.3299, 0.9568], ["Nb", 0.8511, 0.5096, 0.6828], ["O", 0.5013, 0.4662, 0.9594], ["Hf", 0.5614, 0.7556, 0.7539], ["Hf", 0.5329, 0.2198, 0.6891], ["N", 0.6895, 0.861, 0.6668], ["Nb", 0.1589, 0.7534, 0.9204], ["N", 0.0282, 0.9044, 0.7677], ["Hf", 0.0429, 0.8579, 0.6903], ["Hf", 0.372, 0.5688, 0.7014], ["O", 0.1685, 0.829, 0.9579], ["Hf", 0.2007, 0.348, 0.7589], ["Nb", 0.8242, 0.8317, 0.9411], ["O", 0.8313, 0.1988, 0.9603], ["O", 0.2011, 0.6131, 0.927], ["O", 0.0102, 0.2061, 0.9115], ["N", 0.489, 0.0113, 0.6691], ["O", 0.8111, 0.1713, 0.6627], ["O", 0.9674, 0.5628, 0.7609], ["O", 0.6844, 0.3535, 0.6589], ["N", 0.2809, 0.8992, 0.8953], ["N", 0.5016, 0.5473, 0.6665], ["Hf", 0.8077, 0.5089, 0.9342], ["O", 0.7119, 0.9537, 0.7415], ["O", 0.2329, 0.8919, 0.7151], ["Nb", 0.3454, 0.837, 0.6883], ["O", 0.133, 0.0471, 0.8968], ["O", 0.6436, 0.1679, 0.7169], ["O", 0.8256, 0.3419, 0.9139], ["O", 0.3853, 0.0853, 0.7854], ["Nb", 0.1631, 0.651, 0.7555], ["Nb", 0.2152, 0.193, 0.6903], ["N", 0.8219, 0.6748, 0.9591], ["O", 0.6866, 0.422, 0.7088], ["O", 0.6768, 0.8363, 0.9598], ["O", 0.2511, 0.2029, 0.7672], ["O", 0.0679, 0.013, 0.6615], ["N", 0.2091, 0.3502, 0.7108], ["O", 0.98, 0.4715, 0.6606], ["O", 0.9657, 0.4983, 0.9584], ["O", 0.3664, 0.9854, 0.842], ["O", 0.2934, 0.3905, 0.8052], ["Hf", 0.6774, 0.0124, 0.698], ["O", 0.8928, 0.245, 0.8332], ["Nb", 0.9728, 0.9049, 0.8114], ["Nb", 0.4626, 0.3192, 0.9332], ["Nb", 0.6639, 0.1571, 0.939], ["N", 0.3654, 0.7289, 0.8302], ["O", 0.7118, 0.4966, 0.7644], ["O", 0.8764, 0.6923, 0.8039], ["O", 0.3134, 0.1785, 0.9591], ["Hf", 0.8236, 0.1457, 0.7969], ["N", 0.1493, 0.0597, 0.8242], ["Hf", 0.8652, 0.3432, 0.8671], ["O", 0.5528, 0.3689, 0.8139], ["O", 0.5279, 0.0196, 0.9626], ["O", 0.1641, 0.8135, 0.6621]]}, "structure_after_r2scan": {"lattice_angstrom": [[9.567, 5.524, 0.0], [-9.567, 5.524, 0.0], [0.0, 0.0, 45.129]], "sites_fractional": [["Ga", 0.0017, 0.4978, 0.6192], ["Ga", 0.1671, 0.8311, 0.6213], ["Ga", 0.0102, 0.0033, 0.6223], ["Ga", 0.1642, 0.3272, 0.6196], ["Ga", 0.3337, 0.6647, 0.623], ["Ga", 0.3376, 0.1701, 0.6206], ["Ga", 0.4993, 0.5034, 0.625], ["Ga", 0.6717, 0.8396, 0.6237], ["Ga", 0.4993, 0.0011, 0.625], ["Ga", 0.6691, 0.3354, 0.6181], ["Ga", 0.8357, 0.6673, 0.6206], ["Ga", 0.8304, 0.1656, 0.622], ["N", 0.1693, 0.6651, 0.6073], ["N", 0.3349, 0.0002, 0.6083], ["N", 0.1717, 0.1663, 0.6059], ["N", 0.3318, 0.4987, 0.6084], ["N", 0.5011, 0.8348, 0.6095], ["N", 0.5027, 0.3402, 0.6073], ["N", 0.6674, 0.6695, 0.6083], ["N", 0.8405, 0.0031, 0.6086], ["N", 0.6634, 0.1631, 0.6074], ["N", 0.8373, 0.5022, 0.6059], ["N", 0.0023, 0.8336, 0.6071], ["N", 0.9978, 0.3297, 0.6066], ["Ga", 0.1676, 0.6667, 0.5642], ["Ga", 0.3342, 0.0001, 0.5648], ["Ga", 0.1671, 0.1661, 0.5635], ["Ga", 0.3339, 0.5004, 0.5648], ["Ga", 0.5004, 0.834, 0.5654], ["Ga", 0.4998, 0.3352, 0.5643], ["Ga", 0.6662, 0.667, 0.565], ["Ga", 0.8345, 0.0001, 0.565], ["Ga", 0.6657, 0.1649, 0.5642], ["Ga", 0.8341, 0.501, 0.5633], ["Ga", 0.0004, 0.8337, 0.5642], ["Ga", 0.9993, 0.3323, 0.5637], ["N", 0.0, 0.5, 0.55], ["N", 0.1667, 0.8333, 0.55], ["N", 0.0, 0.0, 0.55], ["N", 0.1667, 0.3333, 0.55], ["N", 0.3333, 0.6667, 0.55], ["N", 0.3333, 0.1667, 0.55], ["N", 0.5, 0.5, 0.55], ["N", 0.6667, 0.8333, 0.55], ["N", 0.5, 0.0, 0.55], ["N", 0.6667, 0.3333, 0.55], ["N", 0.8333, 0.6667, 0.55], ["N", 0.8333, 0.1667, 0.55], ["Ga", 0.0, 0.5, 0.5066], ["Ga", 0.1667, 0.8333, 0.5066], ["Ga", 0.0, 0.0, 0.5066], ["Ga", 0.1667, 0.3333, 0.5066], ["Ga", 0.3333, 0.6667, 0.5066], ["Ga", 0.3333, 0.1667, 0.5066], ["Ga", 0.5, 0.5, 0.5066], ["Ga", 0.6667, 0.8333, 0.5066], ["Ga", 0.5, 0.0, 0.5066], ["Ga", 0.6667, 0.3333, 0.5066], ["Ga", 0.8333, 0.6667, 0.5066], ["Ga", 0.8333, 0.1667, 0.5066], ["N", 0.1667, 0.6667, 0.4924], ["N", 0.3333, 1.0, 0.4924], ["N", 0.1667, 0.1667, 0.4924], ["N", 0.3333, 0.5, 0.4924], ["N", 0.5, 0.8333, 0.4924], ["N", 0.5, 0.3333, 0.4924], ["N", 0.6667, 0.6667, 0.4924], ["N", 0.8333, 1.0, 0.4924], ["N", 0.6667, 0.1667, 0.4924], ["N", 0.8333, 0.5, 0.4924], ["N", 0.0, 0.8333, 0.4924], ["N", 1.0, 0.3333, 0.4924], ["Ga", 0.1667, 0.6667, 0.4491], ["Ga", 0.3333, 1.0, 0.4491], ["Ga", 0.1667, 0.1667, 0.4491], ["Ga", 0.3333, 0.5, 0.4491], ["Ga", 0.5, 0.8333, 0.4491], ["Ga", 0.5, 0.3333, 0.4491], ["Ga", 0.6667, 0.6667, 0.4491], ["Ga", 0.8333, 1.0, 0.4491], ["Ga", 0.6667, 0.1667, 0.4491], ["Ga", 0.8333, 0.5, 0.4491], ["Ga", 0.0, 0.8333, 0.4491], ["Ga", 1.0, 0.3333, 0.4491], ["N", 0.0, 0.5, 0.4349], ["N", 0.1667, 0.8333, 0.4349], ["N", 0.0, 0.0, 0.4349], ["N", 0.1667, 0.3333, 0.4349], ["N", 0.3333, 0.6667, 0.4349], ["N", 0.3333, 0.1667, 0.4349], ["N", 0.5, 0.5, 0.4349], ["N", 0.6667, 0.8333, 0.4349], ["N", 0.5, 0.0, 0.4349], ["N", 0.6667, 0.3333, 0.4349], ["N", 0.8333, 0.6667, 0.4349], ["N", 0.8333, 0.1667, 0.4349], ["Ga", 0.0, 0.5, 0.3915], ["Ga", 0.1667, 0.8333, 0.3915], ["Ga", 0.0, 0.0, 0.3915], ["Ga", 0.1667, 0.3333, 0.3915], ["Ga", 0.3333, 0.6667, 0.3915], ["Ga", 0.3333, 0.1667, 0.3915], ["Ga", 0.5, 0.5, 0.3915], ["Ga", 0.6667, 0.8333, 0.3915], ["Ga", 0.5, 0.0, 0.3915], ["Ga", 0.6667, 0.3333, 0.3915], ["Ga", 0.8333, 0.6667, 0.3915], ["Ga", 0.8333, 0.1667, 0.3915], ["N", 0.1667, 0.6667, 0.3773], ["N", 0.3333, 1.0, 0.3773], ["N", 0.1667, 0.1667, 0.3773], ["N", 0.3333, 0.5, 0.3773], ["N", 0.5, 0.8333, 0.3773], ["N", 0.5, 0.3333, 0.3773], ["N", 0.6667, 0.6667, 0.3773], ["N", 0.8333, 1.0, 0.3773], ["N", 0.6667, 0.1667, 0.3773], ["N", 0.8333, 0.5, 0.3773], ["N", 0.0, 0.8333, 0.3773], ["N", 1.0, 0.3333, 0.3773], ["H", 0.3333, 1.0, 0.3547], ["H", 0.1667, 0.1667, 0.3547], ["H", 0.3333, 0.5, 0.3547], ["H", 0.5, 0.8333, 0.3547], ["H", 0.6667, 0.6667, 0.3547], ["H", 0.6667, 0.1667, 0.3547], ["H", 0.8333, 0.5, 0.3547], ["H", 0.0, 0.8333, 0.3547], ["H", 1.0, 0.3333, 0.3547], ["Ga", 0.9933, 0.4978, 0.9992], ["Ga", 0.1647, 0.8338, 0.9982], ["Ga", 1.0, 0.0003, 0.9979], ["Ga", 0.1633, 0.3309, 0.9977], ["Ga", 0.3311, 0.665, 0.0059], ["Ga", 0.3291, 0.1652, 0.9997], ["Ga", 0.5026, 0.4974, 0.999], ["Ga", 0.6662, 0.8334, 0.0002], ["Ga", 0.4995, 0.0019, 0.0022], ["Ga", 0.6641, 0.3325, 0.0015], ["Ga", 0.8315, 0.6675, 0.0004], ["Ga", 0.8341, 0.1691, 0.0003], ["N", 0.1635, 0.6652, 0.0133], ["N", 0.3301, 0.9987, 0.0139], ["N", 0.1637, 0.1668, 0.0137], ["N", 0.3331, 0.4978, 0.0127], ["N", 0.4985, 0.832, 0.0144], ["N", 0.4964, 0.3298, 0.0148], ["N", 0.6629, 0.6653, 0.0146], ["N", 0.8333, 0.0012, 0.0139], ["N", 0.6675, 0.1684, 0.0156], ["N", 0.8308, 0.5004, 0.0148], ["N", 0.0008, 0.8345, 0.014], ["N", 0.0019, 0.3367, 0.014], ["Ga", 0.1644, 0.6666, 0.0576], ["Ga", 0.3322, 0.0001, 0.0572], ["Ga", 0.1657, 0.1663, 0.0568], ["Ga", 0.3332, 0.4975, 0.0574], ["Ga", 0.5015, 0.8343, 0.0583], ["Ga", 0.4994, 0.3325, 0.0576], ["Ga", 0.6662, 0.6662, 0.0574], ["Ga", 0.8343, 0.0007, 0.057], ["Ga", 0.6677, 0.1677, 0.058], ["Ga", 0.8329, 0.5002, 0.0576], ["Ga", 0.0002, 0.8341, 0.057], ["Ga", 0.0005, 0.3339, 0.057], ["N", 0.0, 0.5, 0.0717], ["N", 0.1667, 0.8333, 0.0717], ["N", 0.0, 0.0, 0.0717], ["N", 0.1667, 0.3333, 0.0717], ["N", 0.3333, 0.6667, 0.0717], ["N", 0.3333, 0.1667, 0.0717], ["N", 0.5, 0.5, 0.0717], ["N", 0.6667, 0.8333, 0.0717], ["N", 0.5, 0.0, 0.0717], ["N", 0.6667, 0.3333, 0.0717], ["N", 0.8333, 0.6667, 0.0717], ["N", 0.8333, 0.1667, 0.0717], ["Ga", 0.0, 0.5, 0.1151], ["Ga", 0.1667, 0.8333, 0.1151], ["Ga", 0.0, 0.0, 0.1151], ["Ga", 0.1667, 0.3333, 0.1151], ["Ga", 0.3333, 0.6667, 0.1151], ["Ga", 0.3333, 0.1667, 0.1151], ["Ga", 0.5, 0.5, 0.1151], ["Ga", 0.6667, 0.8333, 0.1151], ["Ga", 0.5, 0.0, 0.1151], ["Ga", 0.6667, 0.3333, 0.1151], ["Ga", 0.8333, 0.6667, 0.1151], ["Ga", 0.8333, 0.1667, 0.1151], ["N", 0.1667, 0.6667, 0.1293], ["N", 0.3333, 1.0, 0.1293], ["N", 0.1667, 0.1667, 0.1293], ["N", 0.3333, 0.5, 0.1293], ["N", 0.5, 0.8333, 0.1293], ["N", 0.5, 0.3333, 0.1293], ["N", 0.6667, 0.6667, 0.1293], ["N", 0.8333, 1.0, 0.1293], ["N", 0.6667, 0.1667, 0.1293], ["N", 0.8333, 0.5, 0.1293], ["N", 0.0, 0.8333, 0.1293], ["N", 1.0, 0.3333, 0.1293], ["Ga", 0.1667, 0.6667, 0.1727], ["Ga", 0.3333, 1.0, 0.1727], ["Ga", 0.1667, 0.1667, 0.1727], ["Ga", 0.3333, 0.5, 0.1727], ["Ga", 0.5, 0.8333, 0.1727], ["Ga", 0.5, 0.3333, 0.1727], ["Ga", 0.6667, 0.6667, 0.1727], ["Ga", 0.8333, 1.0, 0.1727], ["Ga", 0.6667, 0.1667, 0.1727], ["Ga", 0.8333, 0.5, 0.1727], ["Ga", 0.0, 0.8333, 0.1727], ["Ga", 1.0, 0.3333, 0.1727], ["N", 0.0, 0.5, 0.1868], ["N", 0.1667, 0.8333, 0.1868], ["N", 0.0, 0.0, 0.1868], ["N", 0.1667, 0.3333, 0.1868], ["N", 0.3333, 0.6667, 0.1868], ["N", 0.3333, 0.1667, 0.1868], ["N", 0.5, 0.5, 0.1868], ["N", 0.6667, 0.8333, 0.1868], ["N", 0.5, 0.0, 0.1868], ["N", 0.6667, 0.3333, 0.1868], ["N", 0.8333, 0.6667, 0.1868], ["N", 0.8333, 0.1667, 0.1868], ["Ga", 0.0, 0.5, 0.2302], ["Ga", 0.1667, 0.8333, 0.2302], ["Ga", 0.0, 0.0, 0.2302], ["Ga", 0.1667, 0.3333, 0.2302], ["Ga", 0.3333, 0.6667, 0.2302], ["Ga", 0.3333, 0.1667, 0.2302], ["Ga", 0.5, 0.5, 0.2302], ["Ga", 0.6667, 0.8333, 0.2302], ["Ga", 0.5, 0.0, 0.2302], ["Ga", 0.6667, 0.3333, 0.2302], ["Ga", 0.8333, 0.6667, 0.2302], ["Ga", 0.8333, 0.1667, 0.2302], ["N", 0.1667, 0.6667, 0.2444], ["N", 0.3333, 1.0, 0.2444], ["N", 0.1667, 0.1667, 0.2444], ["N", 0.3333, 0.5, 0.2444], ["N", 0.5, 0.8333, 0.2444], ["N", 0.5, 0.3333, 0.2444], ["N", 0.6667, 0.6667, 0.2444], ["N", 0.8333, 1.0, 0.2444], ["N", 0.6667, 0.1667, 0.2444], ["N", 0.8333, 0.5, 0.2444], ["N", 0.0, 0.8333, 0.2444], ["N", 1.0, 0.3333, 0.2444], ["H", 0.3333, 1.0, 0.267], ["H", 0.1667, 0.1667, 0.267], ["H", 0.3333, 0.5, 0.267], ["H", 0.5, 0.8333, 0.267], ["H", 0.6667, 0.6667, 0.267], ["H", 0.6667, 0.1667, 0.267], ["H", 0.8333, 0.5, 0.267], ["H", 0.0, 0.8333, 0.267], ["H", 1.0, 0.3333, 0.267], ["O", 0.8807, 0.9829, 0.792], ["Hf", 0.0376, 0.3894, 0.9282], ["O", 0.3795, 0.2148, 0.8562], ["O", 0.6386, 0.2039, 0.8622], ["Nb", 0.6066, 0.821, 0.8339], ["O", 0.2191, 0.8194, 0.7738], ["O", 0.3861, 0.7426, 0.7731], ["Hf", 0.6686, 0.5647, 0.8021], ["O", 0.7246, 0.719, 0.7657], ["O", 0.1294, 0.2804, 0.6591], ["O", 0.383, 0.5322, 0.749], ["O", 0.2093, 0.6093, 0.7182], ["Hf", 0.2391, 0.0086, 0.7511], ["O", 0.9639, 0.652, 0.9061], ["Nb", 0.1984, 0.9791, 0.8621], ["N", 0.1077, 0.0371, 0.7172], ["O", 0.6581, 0.331, 0.9599], ["Hf", 0.3442, 0.2192, 0.8097], ["O", 0.6649, 0.0492, 0.9078], ["N", 0.4729, 0.8171, 0.714], ["O", 0.6347, 0.4423, 0.9059], ["O", 0.8034, 0.7794, 0.9009], ["Hf", 0.9223, 0.9973, 0.7445], ["Nb", 0.3474, 0.5868, 0.8042], ["O", 0.7938, 0.8295, 0.839], ["O", 0.9113, 0.3868, 0.7126], ["O", 0.3219, 0.3052, 0.9116], ["Hf", 0.7738, 0.3567, 0.7459], ["N", 0.8428, 0.6625, 0.6633], ["O", 0.1617, 0.4953, 0.7792], ["O", 0.3762, 0.1809, 0.716], ["Hf", 0.8424, 0.6813, 0.8677], ["N", 0.0338, 0.8194, 0.8513], ["O", 0.0503, 0.4249, 0.8852], ["N", 0.5425, 0.6563, 0.8035], ["Nb", 0.6841, 0.6922, 0.6811], ["O", 0.6492, 0.5624, 0.8491], ["O", 0.8218, 0.4808, 0.8583], ["O", 0.5795, 0.653, 0.7166], ["O", 0.899, 0.1078, 0.708], ["Hf", 0.8807, 0.6889, 0.7527], ["O", 0.5584, 0.8712, 0.8693], ["N", 0.9966, 0.9939, 0.9554], ["O", 0.8592, 0.8089, 0.7153], ["N", 0.6161, 0.9575, 0.8077], ["O", 0.9583, 0.6499, 0.7116], ["Hf", 0.5833, 0.3537, 0.8601], ["Hf", 0.9884, 0.2898, 0.6872], ["O", 0.9953, 0.2043, 0.7633], ["Hf", 0.4955, 0.0081, 0.8806], ["O", 0.3634, 0.1965, 0.6613], ["Hf", 0.3997, 0.9057, 0.8032], ["Nb", 0.1306, 0.1504, 0.9283], ["O", 0.3245, 0.6642, 0.6651], ["O", 0.7441, 0.2305, 0.7773], ["O", 0.5093, 0.167, 0.9155], ["O", 0.1482, 0.323, 0.9571], ["Nb", 0.85, 0.5009, 0.6829], ["O", 0.5009, 0.4617, 0.9594], ["Hf", 0.5623, 0.7471, 0.7543], ["Hf", 0.5343, 0.2118, 0.6892], ["N", 0.692, 0.8544, 0.6662], ["Nb", 0.1601, 0.7429, 0.9209], ["N", 0.0277, 0.8922, 0.7671], ["Hf", 0.0435, 0.8498, 0.6902], ["Hf", 0.3723, 0.5583, 0.7014], ["O", 0.1702, 0.8233, 0.958], ["Hf", 0.2044, 0.3385, 0.7596], ["Nb", 0.8256, 0.8258, 0.9407], ["O", 0.8333, 0.1972, 0.9603], ["O", 0.2015, 0.6027, 0.9284], ["O", 0.0114, 0.1961, 0.9115], ["N", 0.4928, 0.0047, 0.669], ["O", 0.8134, 0.1658, 0.6629], ["O", 0.9713, 0.5542, 0.7605], ["O", 0.6832, 0.3472, 0.6587], ["N", 0.284, 0.8867, 0.8955], ["N", 0.5031, 0.5386, 0.6667], ["Hf", 0.8095, 0.5039, 0.9337], ["O", 0.7139, 0.9441, 0.7414], ["O", 0.2307, 0.8795, 0.7154], ["Nb", 0.348, 0.8305, 0.6886], ["O", 0.1364, 0.038, 0.8971], ["O", 0.6452, 0.1594, 0.7171], ["O", 0.8243, 0.3341, 0.914], ["O", 0.3899, 0.0756, 0.7853], ["Nb", 0.1667, 0.6411, 0.7558], ["Nb", 0.2176, 0.1842, 0.691], ["N", 0.8235, 0.6694, 0.9589], ["O", 0.6874, 0.4125, 0.7092], ["O", 0.6786, 0.8309, 0.9597], ["O", 0.254, 0.1921, 0.7673], ["O", 0.07, 0.0072, 0.6613], ["N", 0.2103, 0.3401, 0.7112], ["O", 0.9791, 0.465, 0.6604], ["O", 0.9647, 0.4926, 0.9586], ["O", 0.3684, 0.9747, 0.8422], ["O", 0.2958, 0.3788, 0.8051], ["Hf", 0.6799, 0.0065, 0.6982], ["O", 0.8937, 0.2333, 0.8334], ["Nb", 0.9751, 0.8939, 0.8112], ["Nb", 0.4649, 0.3155, 0.9331], ["Nb", 0.6636, 0.1517, 0.9385], ["N", 0.3668, 0.7208, 0.8304], ["O", 0.7146, 0.4843, 0.7649], ["O", 0.8782, 0.6819, 0.804], ["O", 0.3167, 0.1717, 0.9589], ["Hf", 0.8266, 0.1348, 0.7971], ["N", 0.1532, 0.0473, 0.8238], ["Hf", 0.8651, 0.3326, 0.8673], ["O", 0.5553, 0.3565, 0.8142], ["O", 0.5301, 0.0143, 0.9628], ["O", 0.166, 0.8088, 0.6618]]}, "definitions": "The barrier for holes is the channel's valence edge less the insulator's, and that for electrons is the insulator's conduction edge less the channel's. By our own rule, the glass's valence edge passes over one filled level for every 20 anions, which in oxides usually puts it 0.2 to 0.7 eV under the highest, and with nitrogen can put it further. Its conduction edge passes over up to as many empty levels that are spread over fewer than ten atoms.", "run_times": ["r²SCAN and HSE06 on the channel's crystal (4 atoms): 11 s on 16 vCPUs (Intel Xeon).", "melt, quench and vibrations of the glass with PET-MAD, 6 runs (105 atoms): 1,153 to 2,369 s each on 4 vCPUs (AMD EPYC, Intel Xeon).", "r²SCAN relaxation of the glass in the DFT code, 6 runs (105 atoms): 283 to 1,343 s each on 16 vCPUs (AMD EPYC, Intel Xeon).", "levels of the glass in the DFT code, once with HSE06 and twice with dielectric-dependent PBE0, 6 runs (105 atoms): 607 to 931 s each on 16 vCPUs (Intel Xeon).", "melt and quench of the insulator on the channel with PET-MAD, 10 runs (281 atoms): 701 to 1,917 s each on 16 vCPUs (AMD EPYC, Intel Xeon).", "r²SCAN relaxation of the stack in the DFT code, 10 runs (371 atoms): 555 to 1,282 s each on 16 vCPUs (AMD EPYC, Intel Xeon)."]}